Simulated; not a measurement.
{"material": "amorphous Si₇₅La₁₁Mg₈K₆ oxide", "nominal_atomic_percent": {"K": 2.16, "La": 3.96, "Mg": 2.88, "O": 63.96, "Si": 27.03}, "how_its_cells_were_made": "The learned potential PET-MAD-S 1.6 cooled 6 melts of about 100 atoms (starting temperature 3900 to 4400 K) at 85 to 97 K/ps, with its pressure corrected to DFT's, to 45% of their starting temperature, and then to 300 K in a few ps. VASP, in r²SCAN+rVV10 without spin, then relaxed each glass's atoms and volume at 0 K. Springs kept the hot anions from pairing. So fast a quench leaves more disorder than a real glass has, and the composition may really crystallise or unmix.", "cells": 6, "density": {"method": "The volume that VASP's r²SCAN+rVV10 gave after the learned potential's quench.", "known_error": "It was 4% from the measured density (root mean square) in 45 oxide glasses and dense films.", "g_per_cm3": 2.9}, "thermal_conductivity": {"method": "Calculated by the harmonic theory of Allen and Feldman, in r²SCAN+rVV10 without spin, by our plane-wave PAW DFT code. That relaxed each cell's atoms again at its volume, to 0.003 eV/Å, and found its force constants by perturbation theory, at 500 eV and Γ. They were interpolated to 4×4×4 wavevectors, with the long-ranged forces of the Born charges. A mode's diffusivity sums its couplings to the others by the heat flux, and we gave that sum's delta function a Gaussian's standard deviation of 1.4 meV, which is four spacings of the lower half of the modes. The modes have Bose–Einstein statistics, and the structure is frozen at every temperature. Anharmonicity, the long free paths of sound waves, any electrons' heat and a film's interfaces are left out.", "known_error": "It usually reads low, and it failed its check on films. For about 55 bulk oxide glasses at room temperature, it gave a median 0.8 of the measured value, and 0.65 to 1.1 for eight in ten. About a quarter of those were measured as diffusivities, which we multiplied by our own heat capacities. For 19 oxide and nitride films the median was 0.8 too, but that range was 0.5 to 1.6, and it predicted the changes between one laboratory's films no better than assuming none. In–Zn and In–Ga–Zn oxides read 0.45 to 0.75, and no oxide of Hf or Zr could be checked. Other temperatures are nearly unchecked, and the cold values can be much lower still, as Si₃N₄'s was at 100 K.", "numerical_tests": "In tests on three to fourteen oxide cells each, other k-points, a higher cutoff or HSE06 moved the value at 300 K by under 2%. Twice the atoms moved Al₂O₃'s by 2%, and SiO₂'s by −1 ± 8%. VASP's force constants, with our own sum, agreed within 3% in two cells.", "cautions": ["Some of these results are doubtful; see the notes after them."], "at_300_k_w_per_m_k": 0.774, "its_standard_error_over_the_cells": 0.02, "by_cell_at_300_k_w_per_m_k": {"1": 0.792, "2": 0.787, "3": 0.736, "4": 0.748, "5": 0.728, "6": 0.856}, "thermal_diffusivity_at_300_k_mm2_per_s": 0.42, "by_temperature_w_per_m_k": {"100 K": 0.402, "150 K": 0.547, "200 K": 0.648, "250 K": 0.72, "300 K": 0.774, "400 K": 0.85, "500 K": 0.897, "600 K": 0.928}, "notes_on_the_results": {"cautions": ["In cell 5, some interpolated modes away from Γ are imaginary, and are left out."]}}, "minimum_thermal_conductivity": {"method": "Cahill and Pohl's formula, for comparison, with the speeds of sound from Voigt's averages of VASP's r²SCAN+rVV10 elastic constants. For those a learned potential proposed how the ions follow a strain.", "known_error": "For about 75 oxides and nitrides, the value at 300 K was a median 1.0 times the measured one, and 0.7 to 1.6 for eight in ten. Such cells' Young's moduli average about a fifth under the measured ones, so the speeds are probably a tenth low.", "longitudinal_and_transverse_speeds_km_per_s": [5.35, 3.13], "at_300_k_w_per_m_k": 0.97, "at_high_temperature_w_per_m_k": 1.1}, "thermodynamics": {"method": "Our harmonic sums over the same r²SCAN+rVV10 modes of our DFT code, at constant volume.", "known_error": "They weren't checked against measurements. They leave out anharmonicity, expansion, the glass transition and the configurational entropy.", "heat_capacity_j_per_g_k": {"100 K": 0.251, "150 K": 0.377, "200 K": 0.48, "250 K": 0.565, "300 K": 0.634, "400 K": 0.739, "500 K": 0.809, "600 K": 0.856}, "vibrational_entropy_at_300_k_j_per_k_and_mole_of_atoms": 16.3, "zero_point_energy_mev_per_atom": 95.0}, "vibrations": {"method": "Our sums over the same harmonic r²SCAN+rVV10 modes and Allen–Feldman diffusivities of our DFT code, with the cells pooled. A participation ratio is 1 where all atoms share a mode's energy equally.", "known_error": "They weren't checked against measurements. In four cells of various glasses, VASP's wavenumbers agreed within about 5 cm⁻¹ (root mean square). So small a cell describes the lowest band poorly, and overstates a localised mode's participation ratio.", "columns": ["per cent of the modes", "their mean diffusivity in mm²/s", "per cent of the conductivity at 300 K", "their mean participation ratio at Γ", "per cent of the infrared intensity at Γ, by the Born charges of every cell"], "by_wavenumber_per_cm": {"0 to 100": [8.3, 0.695, 21.4, 0.24, 0.6], "100 to 200": [13.8, 0.55, 27.4, 0.4, 1.7], "200 to 300": [12.3, 0.441, 18.2, 0.44, 2.7], "300 to 400": [12.7, 0.369, 14.0, 0.45, 5.3], "400 to 500": [12.3, 0.312, 10.0, 0.45, 11.3], "500 to 600": [6.3, 0.214, 3.0, 0.34, 4.0], "600 to 700": [4.1, 0.218, 1.6, 0.34, 2.3], "700 to 800": [5.7, 0.2, 1.6, 0.26, 4.4], "800 to 900": [3.8, 0.105, 0.5, 0.16, 5.3], "900 to 1000": [5.8, 0.112, 0.5, 0.13, 22.6], "1000 to 1100": [8.3, 0.217, 1.1, 0.21, 26.2], "1100 to 1200": [5.6, 0.246, 0.6, 0.16, 11.5], "1200 to 1300": [1.0, 0.188, 0.1, 0.06, 2.1]}}, "dielectric_response": {"method": "Perturbation theory in r²SCAN+rVV10 by our DFT code, on a shifted 2×2×2 mesh, with the ions' part from the harmonic modes at Γ. One soft mode can dominate that part in a cell, so these are medians over every cell.", "known_error": "These weren't themselves checked against measurements. In 356 oxide cells both constants were a median 2% above those of a method in VASP, whose static constant erred by about 25% against measured oxides. That one was 1.6 to 1.8 times too high for five of nine films with much La or Zr, and only 0.4 to 0.6 of the four highest measured constants, those of Nb₂O₅, SrTa₂O₆, LaLuO₃ and a bismuth borate.", "electronic_dielectric_constant": 2.47, "static_dielectric_constant": 6.83, "mean_born_charges_e": {"K": 1.21, "La": 3.78, "Mg": 2.01, "O": -1.72, "Si": 3.21}}, "run_times": ["r²SCAN+rVV10 relaxation, perturbation theory with a field and Allen–Feldman sums in our DFT code, 6 runs (100 atoms): 460 to 703 s each on 16 vCPUs (AMD EPYC, Intel Xeon)."]}